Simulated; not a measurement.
{"formula": "KPbPmBr6", "space_group": "P-31c", "property": "effective masses", "method": {"name": "r²SCAN+rVV10 without spin–orbit coupling or phonons, as the bare bands' conductivity masses, averaged over each edge's carriers at 300 K", "program": "Our DFT code and BoltzTraP2 26.3.1"}, "notes": ["A carrier's mass is the harmonic mean over directions.", "The distance to the next band is the least at one k-point, among the states within 0.1 eV of the edge.", "Spin–orbit coupling on its heavy atoms can change the masses markedly.", "Real 4f levels, which are left out, can lie within the gap, and then take the place of a band edge.", "Coordinates of k are in the reciprocal axes of the conventional cell.", "The remaining notes are on the crystal's structure and ground state.", "Pm is calculated as trivalent, with its 4f electrons held in the core, so their moment and levels are left out. Its PAW file is pslibrary's, regenerated with an added f projector that was set by agreement with VASP.", "The gap in r²SCAN+rVV10 is usually too narrow, but the 4f levels that are left out, above all Pr's and Tb's, can really lie inside a wide gap, and make the real one narrower still.", "With spin–orbit coupling a gap in r²SCAN+rVV10 is usually too narrow, so it needn't be nearer the real one than the gap without.", "The ground state's values with spin–orbit coupling are our DFT code's without it, plus the changes that VASP finds in r²SCAN, since our DFT code can't add it with our PAW files that hold 4f electrons in the core."], "caution": "Some of these results are doubtful; see the notes after them.", "structure": {"cell": {"a": 7.616, "c": 13.434}, "sites": [["K", "2b", 0, 0, 0], ["Pb", "2c", "1/3", "2/3", 0.25], ["Pm", "2d", "2/3", "1/3", 0.25], ["Br", "12i", 0.0146, 0.3695, 0.6268]], "relaxed_in": "r²SCAN+rVV10", "starting_structure": "a calculated one from the Alexandria database"}, "values": {"electron_mass_mₑ": 14, "electron_masses_by_direction_mₑ": {"in the ab plane": 12, "along c": 19}, "electron_density_of_states_mass_mₑ": 16, "effective_density_of_conduction_states_at_300_K_per_cm3": 1.7e+21, "conduction_bottom_at": "near k = (0.24, 0.23, 0.41)", "distance_to_the_next_conduction_band_eV": 0.0, "hole_mass_mₑ": 6.7, "hole_masses_by_direction_mₑ": {"in the ab plane": 6.5, "along c": 7.2}, "hole_density_of_states_mass_mₑ": 11, "effective_density_of_valence_states_at_300_K_per_cm3": 9.3e+20, "valence_top_at": "near k = (0.36, −0.18, 0.11)", "distance_to_the_next_valence_band_eV": 0.0}, "ground_state": {"method": "r²SCAN+rVV10", "program": "our DFT code", "energy_above_hull_meV_per_atom": 50, "magnetic_order_without_4f_moments": "none"}, "notes_on_the_results": {"notes": ["The remaining notes are on the crystal's structure and ground state.", "The ground state's band edges weren't searched for again with spin–orbit coupling, so its gap with that may be too wide."], "on_the_method": {"known_error": "We have no test on bands as narrow as its electrons' and holes', whose masses depend strongly on the functional, and whose real carriers often hop as small polarons."}}, "run_times": {"this_property": ["Our DFT code, r²SCAN+rVV10 single point with band energies, 5 runs (18 atoms, 18 k-points): from 3 s (bands at 12 k-points) to 48 s (bands at 320 k-points) on 16 vCPUs, summing to 2.3 min.", "Our DFT code, r²SCAN+rVV10 single point with band energies (18 atoms, 18 k-points, bands at 2 k-points): 26 s on 4 vCPUs (Intel Xeon).", "BoltzTraP2, band interpolation and Boltzmann transport (18 atoms, 15 bands, 266 irreducible k-points): 5 s on 4 vCPUs (AMD EPYC).", "Together these used 39 vCPU-minutes."]}}